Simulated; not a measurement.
{"defect": "N in place of O", "place": "9.0 Å from the electrode's outer plane at interface 1, in the amorphous HfO₂", "stack": "amorphous HfO₂ between TaN(001) electrodes with 4.8 more O per nm²", "series": ["N in place of O, in a stack of amorphous HfO₂ between TaN(001) electrodes with 4.8 more O per nm², by its depth", "Impurities in place of O in the middle of the oxide, in a stack of amorphous HfO₂ between TaN(001) electrodes with 4.8 more O per nm², by the element", "N in place of O in the middle of the oxide, for amorphous HfO₂ between electrodes, by the electrode"], "model": "The clean cell has 313 atoms and an area of 126 Å², with sides of 11.2 and 11.2 Å. It repeats the electrode and the oxide with no vacuum, so it's a shorted capacitor with two interfaces, whose outer planes of metal are 19.8 Å apart. The electrode is 5 atomic planes of stoichiometric rock-salt TaN(001). It has r²SCAN's lattice. The oxide has 6 O atoms beyond its formula for each interface. So thin a glass lies partly in layers along the electrodes. The learned potential PET-MAD melted the oxide and cooled it over 19 ps to its bulk's density, with springs that kept the electrode whole and the layers from mixing. r²SCAN took the lowest of 3 such stacks, tried 14 local disturbances on it (none of the last round lowered it by over 0.06 eV), and relaxed its atoms and period. It is one model, and a real interface has many structures. A barrier comes from a straight line through the oxide's inner potentials, extended towards the metal, though in a glass they can bend. ", "method": "Plane-wave PAW DFT, with waves that fade out about a cutoff of 510 eV and end at 561, a shifted 2×2×1 k-mesh and 0.2 eV of Gaussian smearing, extrapolated to none. The meta-GGA r²SCAN and the screened hybrid HSE06 each relaxed all the atoms, and the meta-GGA LAK is a single point on r²SCAN's structures. Each functional's last run had a search for lower electronic states, and a free spin unless a note says otherwise. A hybrid gives the oxide the widest gap of these, and is the least suited to the metal. The learned potential PET-MAD relaxed 14 starts at this site. r²SCAN relaxed 3 of the resulting forms, and then the lowest with its ions moved as for a higher and a lower charge. HSE06 began from r²SCAN's lowest, from any near rival of another charge, and with those moves if a level lay near the Fermi level. Before r²SCAN's lowest form was chosen, another learned potential relaxed 64 distortions of the best so far, which gave no new form to try. The lattice is the clean stack's. Every formation energy includes r²SCAN's step to a 4×4×1 mesh, which is +0.00 eV. The oxide's band edges are its bulk's in the same functional, lined up by the potential at its inner atoms. A glass's lie in the tails of its bands. The cell is neutral, so any charge on the defect comes from the electrodes, whose Fermi level sets it. Every value is for this cell's 8.0 × 10¹³ defects per cm², with no correction to a lone defect. Inside the oxide that density favours smaller charges, lowers a positive defect's levels and raises a negative one's. No value has vibrations or temperature.", "known_errors": "Against 10 measured barriers for electrons, in stacks with stoichiometric interfaces, HSE06 was 1.34 eV off on average (42% of their size), mostly too low. That failed our check, as it did no better between like cases than predicting no change. Against 8 measured barriers for electrons, in stacks with oxidised interfaces, HSE06 was 0.80 eV off on average (25% of their size), mostly too low. That failed our check, as it did no better between like cases than predicting no change. A defect's shift of the barrier had the measured sign in 9 of 9 cases in HSE06, as a median over sites, though 7 of those medians were under 0.1 eV. No formation energy or size of a shift was checked. Where this model's barriers differ from a real gate's, a defect inside the oxide can take another charge there, and its energy differs by about its charge times that. In r²SCAN, doubling the cell's area (at one k-point) lowered the formation energies of charged defects inside the oxide by 0.07 to 0.21 eV in HfO₂ (four cases, averaging 3.5% of their mean size) and by 0.4 to 0.5 eV in SiO₂ (three, 23%). It moved two in amorphous Al₂O₃ by −0.1 and +0.7 eV, the second of which had rebuilt the small cell's glass, and two at an interface by up to 0.06 eV. A harder search, from other random starts, agreed within 0.02 eV in 22 of 23 sampled cases, and lowered one O vacancy in a glass by 1.4 eV (23%). Both used only PET-MAD. Further starts from another learned potential lowered 5 of 50 cases by over 0.1 eV, by a median of 0.4 eV (19%) and up to 4.8, and the method says whether this case had those. No search annealed, so a lower form can still be missed, above all in a glass.", "conventions": "A formation energy exchanges atoms with N₂ molecules and O₂ molecules. Edges and peaks count from the Fermi level, and the near atoms' places from the defect, with z rising through the oxide from interface 1 to 2. The barrier runs from the Fermi level to the oxide's conduction edge, and HSE06's is for its own relaxed stack. The bands' shift fades towards a far electrode because the two are shorted. A peak is one in the density of Kohn–Sham states on the oxide's atoms near the defect, between −5 and +2.8 eV, and isn't a charge transition level. An orbital of both spins that lay wholly on those atoms would count as two states. The defect's charge state counts from the clean site, and is inferred from the count of electrons, the spin and the electrode's gain of Bader electrons, where those agree. Other charge states are given if they were found within 0.7 eV in r²SCAN, or 0.35 in HSE06. The electrode's gain is a tenth to four fifths of the charge, since the oxide's polarisation offsets part of it, and its outer layer can take part.", "the_site_in_the_clean_stack_in_r²SCAN": [{"atom": "O226", "bonds_angstrom": ["Hf 2.02", "Hf 2.07", "Hf 2.34"], "bader_charge": -1.34}], "formation_energy_eV": {"HSE06": 3.6, "LAK": 3.57, "r²SCAN": 3.52}, "inferred_charge_state": {"HSE06": "−1", "LAK": "−1", "r²SCAN": "−1"}, "electron_barrier_of_the_clean_interface_eV": {"HSE06": 1.69, "LAK": 1.32, "r²SCAN": 1.32}, "agreement_of_the_functionals": {"formation_energy": "the same sign in all, with a spread of 0.08 eV, or 2% of its mean size"}, "relaxed_structure": {"HSE06": {"bonds_angstrom": {"N314": {"Hf187": 2.0, "Hf218": 2.06, "Hf133": 2.26}}, "largest_move_of_a_host_atom_angstrom": {"within 5 Å": 0.13, "beyond": 0.13}, "near_atoms_angstrom": {"N314": [0.0, 0.0, 0.0], "Hf187": [-1.77, 0.48, -0.79], "Hf218": [0.3, -1.69, 1.13], "Hf133": [0.95, -0.48, -1.99], "O238": [-0.32, 1.09, -2.26], "O222": [0.0, -2.21, -1.3], "O233": [2.07, -0.45, 1.64], "O297": [2.55, 0.57, -1.15], "Hf266": [2.56, 1.35, 0.78], "O131": [-1.74, -2.21, 1.18], "O174": [-2.94, 0.33, 0.89], "O185": [-1.95, 2.51, -0.06], "O179": [-0.31, -0.83, 3.06], "O257": [1.59, 2.78, -0.5], "O199": [-2.17, -1.06, -2.24], "O156": [-0.63, 2.62, 1.93], "O293": [2.07, -2.66, 0.44]}}, "r²SCAN": {"bonds_angstrom": {"N314": {"Hf187": 2.0, "Hf218": 2.05, "Hf133": 2.26}}, "largest_move_of_a_host_atom_angstrom": {"within 5 Å": 0.13, "beyond": 0.1}}}, "other_minima_without_the_electronic_search": {"r²SCAN": [{"eV_higher": 3.72, "bonded_to": "three Hf and one O"}]}, "electrons": {"HSE06": {"oxide_edges_nearest_the_defect_in_the_clean_stack_eV": {"valence": -3.93, "conduction": 1.62}, "those_edges_as_the_layer_of_defects_shifts_them_eV": {"valence": -3.69, "conduction": 1.87}, "peaks_that_it_adds_in_that_gap": [{"eV": -3.31, "state": "filled", "states_on_the_near_atoms": 3.3, "mostly_on": ["N314"]}, {"eV": -2.75, "state": "filled", "states_on_the_near_atoms": 1.8, "mostly_on": ["N314"]}], "bader_electrons_gained_by_the_electrode": -0.44, "bader_charges": {"N314": -1.74, "Hf187": 2.65, "Hf218": 2.67, "Hf133": 2.69}, "their_changes_from_the_clean_stack": {"Hf187": -0.1, "Hf218": -0.07, "Hf133": -0.04}, "spin_on_the_near_atoms_muB": 0.0, "shift_of_the_oxide's_bands_eV_by_distance_from_that_interface": {"4 Å": 0.18, "7 Å": 0.25, "10 Å": 0.26, "13 Å": 0.18, "16 Å": 0.14}}, "LAK": {"oxide_edges_nearest_the_defect_in_the_clean_stack_eV": {"valence": -3.35, "conduction": 1.24}, "those_edges_as_the_layer_of_defects_shifts_them_eV": {"valence": -3.1, "conduction": 1.48}, "peaks_that_it_adds_in_that_gap": [{"eV": -2.84, "state": "filled", "states_on_the_near_atoms": 3.3, "mostly_on": ["N314"]}, {"eV": -2.31, "state": "filled", "states_on_the_near_atoms": 1.8, "mostly_on": ["N314"]}], "bader_electrons_gained_by_the_electrode": -0.45, "bader_charges": {"N314": -1.75, "Hf187": 2.66, "Hf218": 2.68, "Hf133": 2.7}, "their_changes_from_the_clean_stack": {"Hf187": -0.1, "Hf218": -0.07, "Hf133": -0.03}, "spin_on_the_near_atoms_muB": 0.0, "shift_of_the_oxide's_bands_eV_by_distance_from_that_interface": {"4 Å": 0.18, "7 Å": 0.25, "10 Å": 0.25, "13 Å": 0.18, "16 Å": 0.13}}, "r²SCAN": {"oxide_edges_nearest_the_defect_in_the_clean_stack_eV": {"valence": -3.2, "conduction": 1.24}, "those_edges_as_the_layer_of_defects_shifts_them_eV": {"valence": -2.97, "conduction": 1.47}, "peaks_that_it_adds_in_that_gap": [{"eV": -2.72, "state": "filled", "states_on_the_near_atoms": 3.3, "mostly_on": ["N314"]}, {"eV": -2.2, "state": "filled", "states_on_the_near_atoms": 1.8, "mostly_on": ["N314"]}], "bader_electrons_gained_by_the_electrode": -0.43, "bader_charges": {"N314": -1.7, "Hf187": 2.6, "Hf218": 2.62, "Hf133": 2.65}, "their_changes_from_the_clean_stack": {"Hf187": -0.1, "Hf218": -0.07, "Hf133": -0.04}, "spin_on_the_near_atoms_muB": 0.0, "shift_of_the_oxide's_bands_eV_by_distance_from_that_interface": {"4 Å": 0.18, "7 Å": 0.24, "10 Å": 0.24, "13 Å": 0.17, "16 Å": 0.13}}}, "run_times": ["search of the defect's forms with the learned potential PET-MAD (313 atoms): 182 s on 16 vCPUs (AMD EPYC).", "relaxation with r²SCAN, 4 runs (313 atoms): 172 to 3,115 s each on 32 vCPUs (AMD EPYC, Intel Xeon).", "single point with r²SCAN, 2 runs (313 atoms): 462 to 1,422 s each on 32 vCPUs (AMD EPYC).", "relaxation with r²SCAN, 2 runs (313 atoms): 51 to 57 s each on one H100.", "relaxations with a learned potential, and not DFT (313 atoms): 13 s on one shared H100.", "single point with r²SCAN, 2 runs (313 atoms): 28 to 77 s each on one H100.", "single point with HSE06 (313 atoms): 318 s on one H200.", "relaxation with HSE06 (313 atoms): 64 s on one H200.", "single point with HSE06, 2 runs (313 atoms): 336 to 455 s each on one H100.", "relaxation with HSE06 (313 atoms): 106 s on one H100.", "single point with LAK (313 atoms): 1,444 s on 32 vCPUs (AMD EPYC).", "single point with LAK (313 atoms): 102 s on one H100."]}